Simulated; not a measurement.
{"formula": "SrWO4", "space_group": "I4_1/a", "property": "relaxed structure and ground state", "method": {"name": "MS2", "program": "VASP 6.6.1", "in_general": "The crystal is relaxed with density functional theory in VASP, a plane-wave PAW code, using MS2, a meta-GGA functional, with spin. DFT starts from a learned potential's guess (PET-MAD or PET-OMat) where that lies near the starting structure, and from the starting structure too where the guess goes far. A few collinear magnetic orders are tried wherever a moment survives, and the relaxation keeps the starting symmetry unless such an order lowers it. All this is at 0 K, for perfectly ordered crystals, without zero-point energy, spin–orbit coupling, a Hubbard U or long-range dispersion forces. VASP gives the energies, forces and stresses, and our own optimiser moves the atoms and the cell, with the stress corrected for the finite cutoff. In our tests, runs on one structure settled in states up to 0.17 eV per atom apart, and volumes were up to 8% too small."}, "values": {"volume_Å3_per_atom": 14.64, "density_g_per_cm3": 6.34, "formation_energy_eV_per_atom": -2.685, "band_gap_eV": 4.76, "least_direct_gap_eV": 4.76, "magnetic_order": "none"}, "structure": {"origin_choice": 2, "cell": {"a": 5.425, "c": 11.939}, "sites": [["Sr", "4a", 0, 0.25, 0.125], ["W", "4b", 0, 0.25, 0.625], ["O", "16f", 0.1416, 0.0146, 0.7078]], "relaxed_in": "MS2", "starting_structure": "a calculated one from the Materials Project", "before_relaxation": {"space_group": "I4_1/a", "origin_choice": 2, "cell": {"a": 5.44, "c": 11.94}, "sites": [["Sr", "4a", 0, 0.25, 0.125], ["W", "4b", 0, 0.25, 0.625], ["O", "16f", 0.1422, 0.0144, 0.708]]}}, "notes_on_the_results": {"notes": ["Relaxed SrWO₄: space group I4_1/a, 12 atoms in the primitive cell, 14.64 Å³ per atom, 6.34 g/cm³", "Neighbours: Sr has 8 O (4 at 2.58 and 4 at 2.61 Å) [SrO₈ triangular dodecahedron]. W has 4 O at 1.79 Å [WO₄ tetrahedron]. O has 1 W at 1.79 Å and 2 Sr at 2.58 and 2.61 Å. The shortest Sr–W distance is 3.84 Å.", "Formation energy: −2.685 eV per atom, from fcc Sr (space group Fm-3m), bcc W (space group Im-3m) and O₂ molecules.", "Magnetism: no moments survive from a start with parallel spins.", "Band gap (MS2): 4.76 eV, direct, at Γ."]}, "run_times": {"this_calculation": ["VASP, MS2 single point, 2 runs (12 atoms): 2.1 min (32 k-points, spin-polarised, light settings) and 3.1 min (128 k-points) on 4 vCPUs.", "The learned potential PET-OMat, finite-difference Hessian to precondition DFT's relaxation (12 atoms): 8 s on 4 vCPUs (Intel Xeon).", "VASP, MS2 relaxation (12 atoms, 32 k-points, 3 steps): 4.0 min on 4 vCPUs (AMD EPYC).", "VASP, MS2 single point with band energies (12 atoms, 75 k-points, bands at 52 k-points): 14 min on 4 vCPUs (Intel Xeon).", "Together these used 93 vCPU-minutes."]}}